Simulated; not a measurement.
{"formula": "Ag2Al", "space_group": "P2_1/m", "property": "optical response and colour of a metal", "method": {"name": "r²SCAN", "program": "dft", "known_error": "In our tests on 21 metals, its reflectance near 633 nm missed the measured one by 4 percentage points in the median, but by 19 to 28 in copper, TiN and AuAl₂, and in an earlier test by 38 in VN."}, "notes": ["The spectrum is that of independent particles, without local fields or spin–orbit coupling. The free electrons' damping isn't calculated, but taken as 0.1 eV. The transitions between bands are smeared by 0.1 eV, and their lifetimes, which would smooth peaks and dips, are left out.", "A reflectance is a flat surface's at normal incidence, and the colour is that of its mirror reflection in daylight. They and ε are means over polarisations. The film is free-standing and has that mean ε, and the sunlight is AM1.5G. The sphere is far smaller than the wavelength, and a value for a range is a mean over photon energy. The dip is the lowest clear local minimum from 390 to 750 nm, and its place is only rough.", "r²SCAN puts the filled d bands of Ag too high, so any transitions from them begin too low, in a true metal by some tenths of an eV.", "The lowest plasmon is taken as the first energy at which ε₁ rises through zero with an ε₂ under 2, or under 5 if that zero is sharp. The strongest peak of energy loss can lie far higher. Over 8 eV ε₁ often grazes zero, so the plasmon can be many eV wide, and another zero could have counted. Its energy hasn't been tested against measurement."], "values": {"unscreened_plasma_energy_of_free_electrons_eV": 6.76, "least_unscreened_plasma_energy_over_polarisations_eV": 6.66, "polarisation_of_plasmon_and_onset": "none, as they are those of the mean ε", "lowest_plasmon_eV": 9.7, "interband_onset_eV": null, "reflectance_percent": {"450 nm": 63, "550 nm": 68, "633 nm": 69, "650 nm": 69}, "permittivity_at_633_nm": {"ε1": -14, "ε2": 20}, "dip_in_reflectance": {"wavelength_nm": 460, "reflectance_percent": 63}, "interband_ε2": {"0.5 eV": 73, "0.75 eV": 48, "1 eV": 40, "1.25 eV": 30, "1.5 eV": 21, "2 eV": 19, "3 eV": 12, "5 eV": 3.2}, "plasmonic_quality_−ε1/ε2_at_633_nm": 0.66, "colour_CIELAB": {"L*": 86, "a*": 1, "b*": 4, "C*": 4}, "sunlight_absorbed_by_an_opaque_piece_percent": 26, "daylight_through_a_10_nm_film_percent": 23, "width_of_hyperbolic_range_eV": 0.0, "absorption_of_a_small_sphere_in_water_um2_per_um3": {"400 to 700 nm": 15, "700 to 1350 nm": 3.4}, "mean_interband_ε2_from_800_to_2500_nm": 40}, "structure": {"cell": {"a": 4.791, "b": 3.002, "c": 7.223, "beta": 106.97}, "sites": [["Ag", "2e", 0.0298, 0.25, 0.3383], ["Ag", "2e", 0.2562, 0.25, 0.0074], ["Al", "2e", 0.482, 0.25, 0.6716]], "relaxed_in": "r²SCAN", "starting_structure": "a calculated one from the Alexandria database"}, "ground_state": {"method": "r²SCAN", "program": "dft", "energy_above_hull_meV_per_atom": 11, "magnetic_order": "none"}, "notes_on_the_results": {"notes": ["The free electrons' plasma energy is 6.76 eV (6.8 along b, 6.8 at 7° from a and 6.7 nearly perpendicular to the ab plane). With the transitions between bands, the lowest plasmon lies at 9.70 eV, where the mean ε₁ rises through zero and ε₂, with the free electrons' part, is 2.0.", "The mean ε₂ of the transitions between bands is already over 1 at 0.3 eV, the lowest energy that is looked at, so no onset is given. A clear window, in which it stays under 1 just above the plasmon, is looked for only where the plasmon lies under 5 eV.", "At 633 nm, depending on the polarisation, the reflectance runs from 65 to 74%, a contrast of 9 points.", "The absorption of a small sphere of it in water has no strong, clear peak between 0.5 and 5 eV, but rises to 166 μm² per μm³ by 5 eV. The sphere's plasmon needs ε₁ near −3.5 and a small ε₂.", "The remaining notes are on the crystal's structure and ground state.", "Another structure of this formula, one built by analogy with a form of Ag₂Ga, in space group P-62m, lies 9 meV per atom below the crystal."]}, "run_times": {"this_property": ["r²SCAN single point with independent-particle optics (6 atoms, 560 k-points, 280-point k-mesh for the optics, 73 bands, k·p interpolation between the k-points): 50 s on 4 vCPUs (AMD EPYC)."]}}